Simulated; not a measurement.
{"material": "amorphous Ga₀.₆Ti₀.₄O₁.₄₆N₀.₁₆ on 4H-SiC", "family": "amorphous insulators on GaN and silicon carbide", "design": {"channel": "4H-SiC", "host": "Ga", "guest": "Ti", "share": 0.4, "nitrogen": 0.1}, "what": "one periodic stack of amorphous Ga₀.₆Ti₀.₄O₁.₄₆N₀.₁₆ and 4H-SiC(0001), with two interfaces", "formula": "Ga24Ti16C120H24N8O68Si120", "method": "Quenched from the melt with the learned potential PET-MAD, and partly relaxed in r²SCAN with the channel's inner planes held. The barriers use this stack's line-up, HSE06 edges for the channel, and dielectric-dependent PBE0 edges for the vibrating glass. The channel is two mirrored halves, whose backs are capped with hydrogen and face each other across a gap.", "check_against_measurements": {"summary": "Barriers for holes were compared with 18 photoemission values from three groups, mostly of simple oxides on GaN. A change of insulator within one group's values was 0.63 eV off, against 1.03 eV for predicting no change, but among the metal oxides alone it was hardly better than predicting no change. Barriers for electrons failed the same check (1.6 eV off, no better than no change), and oxynitrides, the interface's own dipole and the other properties are unchecked.", "properties": {"barrier for holes": {"bar": "missed, with an error in a change of 0.63 eV, where 0.5 was allowed and predicting no change gives 1.03", "least_change_taken_as_resolved": "0.65 eV"}}, "failed": {"barrier for electrons": "an error in a change of 1.63 eV, against a bar of 0.50 and 1.60 for predicting no change"}}, "known_limit": "Against 12 measured cases on GaN and SiC, ten of this method's conduction edges were within about 0.8 eV, as often high as low. MgO's was about 3 eV too low, and that of an oxide of Al and Ti 1.5 eV too high. So a change in the barrier for electrons between insulators was no better than predicting none.", "caveats": ["By our own rule, a cell is partly crystallised if its cations' strongest Bragg peak is over half a perfect crystal's. Glassy ones have 0.15 to 0.4 of it, and some lie between.", "The hybrid's gaps of these glasses can miss those of real films by about 2 eV either way. Silica's is 9.9 eV against a measured 8.9 (Afanas'ev and Stesmans, 2000), and MgO's barriers on GaN are 2.3 eV for holes and 0.1 for electrons, against a measured 1.2 and 2.8 (Supardan and colleagues, 2019)."], "quench_ps": 14.4, "partly_crystallised": false, "strongest_bragg_peak_of_the_cations": 0.345, "barriers_ev": {"electrons": 0.068, "holes": 1.644}, "r2scan_gap_at_one_k_point_ev": 2.127, "largest_force_left_ev_angstrom": 0.058, "structure_from_learned_potential": {"lattice_angstrom": [[9.228, 5.328, 0.0], [-9.228, 5.328, 0.0], [0.0, 0.0, 44.913]], "sites_fractional": [["Si", 0.0003, 0.5042, 0.6099], ["Si", 0.1705, 0.8349, 0.6106], ["Si", 0.0029, 0.0036, 0.6092], ["Si", 0.166, 0.3341, 0.6098], ["Si", 0.3335, 0.6698, 0.6088], ["Si", 0.3384, 0.1703, 0.6107], ["Si", 0.5027, 0.5059, 0.6116], ["Si", 0.6697, 0.8348, 0.6099], ["Si", 0.5036, 0.0026, 0.6098], ["Si", 0.666, 0.3343, 0.6108], ["Si", 0.8368, 0.6717, 0.6113], ["Si", 0.834, 0.167, 0.6102], ["C", 0.1675, 0.6687, 0.5954], ["C", 0.3361, 0.0019, 0.5965], ["C", 0.1702, 0.169, 0.5963], ["C", 0.3338, 0.5017, 0.5967], ["C", 0.5032, 0.8357, 0.5959], ["C", 0.5017, 0.3383, 0.5967], ["C", 0.6703, 0.6695, 0.5966], ["C", 0.8348, 0.0014, 0.5957], ["C", 0.6688, 0.1689, 0.5962], ["C", 0.8324, 0.5029, 0.5969], ["C", 0.0035, 0.8361, 0.5966], ["C", 0.9994, 0.3354, 0.5965], ["Si", 0.1667, 0.667, 0.5539], ["Si", 0.3337, 0.0002, 0.5543], ["Si", 0.1676, 0.167, 0.5542], ["Si", 0.3334, 0.5, 0.5544], ["Si", 0.5007, 0.8339, 0.554], ["Si", 0.5003, 0.3345, 0.5546], ["Si", 0.6675, 0.6669, 0.5544], ["Si", 0.8332, 1.0, 0.5539], ["Si", 0.667, 0.167, 0.5542], ["Si", 0.8326, 0.5006, 0.5546], ["Si", 0.0005, 0.8336, 0.5543], ["Si", 0.9996, 0.3337, 0.5543], ["C", 0.1667, 0.5, 0.5402], ["C", 0.3333, 0.8333, 0.5402], ["C", 0.1667, 1.0, 0.5402], ["C", 0.3333, 0.3333, 0.5402], ["C", 0.5, 0.6667, 0.5402], ["C", 0.5, 0.1667, 0.5402], ["C", 0.6667, 0.5, 0.5402], ["C", 0.8333, 0.8333, 0.5402], ["C", 0.6667, 1.0, 0.5402], ["C", 0.8333, 0.3333, 0.5402], ["C", 0.0, 0.6667, 0.5402], ["C", 0.0, 0.1667, 0.5402], ["Si", 0.1667, 0.5, 0.498], ["Si", 0.3333, 0.8333, 0.498], ["Si", 0.1667, 1.0, 0.498], ["Si", 0.3333, 0.3333, 0.498], ["Si", 0.5, 0.6667, 0.498], ["Si", 0.5, 0.1667, 0.498], ["Si", 0.6667, 0.5, 0.498], ["Si", 0.8333, 0.8333, 0.498], ["Si", 0.6667, 1.0, 0.498], ["Si", 0.8333, 0.3333, 0.498], ["Si", 0.0, 0.6667, 0.498], ["Si", 0.0, 0.1667, 0.498], ["C", 0.1667, 0.6667, 0.484], ["C", 0.3333, 0.0, 0.484], ["C", 0.1667, 0.1667, 0.484], ["C", 0.3333, 0.5, 0.484], ["C", 0.5, 0.8333, 0.484], ["C", 0.5, 0.3333, 0.484], ["C", 0.6667, 0.6667, 0.484], ["C", 0.8333, 0.0, 0.484], ["C", 0.6667, 0.1667, 0.484], ["C", 0.8333, 0.5, 0.484], ["C", 0.0, 0.8333, 0.484], ["C", 0.0, 0.3333, 0.484], ["Si", 0.1667, 0.6667, 0.442], ["Si", 0.3333, 0.0, 0.442], ["Si", 0.1667, 0.1667, 0.442], ["Si", 0.3333, 0.5, 0.442], ["Si", 0.5, 0.8333, 0.442], ["Si", 0.5, 0.3333, 0.442], ["Si", 0.6667, 0.6667, 0.442], ["Si", 0.8333, 0.0, 0.442], ["Si", 0.6667, 0.1667, 0.442], ["Si", 0.8333, 0.5, 0.442], ["Si", 0.0, 0.8333, 0.442], ["Si", 0.0, 0.3333, 0.442], ["C", 1.0, 0.5, 0.4281], ["C", 0.1667, 0.8333, 0.4281], ["C", 0.0, 0.0, 0.4281], ["C", 0.1667, 0.3333, 0.4281], ["C", 0.3333, 0.6667, 0.4281], ["C", 0.3333, 0.1667, 0.4281], ["C", 0.5, 0.5, 0.4281], ["C", 0.6667, 0.8333, 0.4281], ["C", 0.5, 1.0, 0.4281], ["C", 0.6667, 0.3333, 0.4281], ["C", 0.8333, 0.6667, 0.4281], ["C", 0.8333, 0.1667, 0.4281], ["Si", 1.0, 0.5, 0.3859], ["Si", 0.1667, 0.8333, 0.3859], ["Si", 0.0, 0.0, 0.3859], ["Si", 0.1667, 0.3333, 0.3859], ["Si", 0.3333, 0.6667, 0.3859], ["Si", 0.3333, 0.1667, 0.3859], ["Si", 0.5, 0.5, 0.3859], ["Si", 0.6667, 0.8333, 0.3859], ["Si", 0.5, 1.0, 0.3859], ["Si", 0.6667, 0.3333, 0.3859], ["Si", 0.8333, 0.6667, 0.3859], ["Si", 0.8333, 0.1667, 0.3859], ["C", 0.1667, 0.6667, 0.3719], ["C", 0.3333, 0.0, 0.3719], ["C", 0.1667, 0.1667, 0.3719], ["C", 0.3333, 0.5, 0.3719], ["C", 0.5, 0.8333, 0.3719], ["C", 0.5, 0.3333, 0.3719], ["C", 0.6667, 0.6667, 0.3719], ["C", 0.8333, 0.0, 0.3719], ["C", 0.6667, 0.1667, 0.3719], ["C", 0.8333, 0.5, 0.3719], ["C", 0.0, 0.8333, 0.3719], ["C", 0.0, 0.3333, 0.3719], ["H", 0.1667, 0.6667, 0.3481], ["H", 0.3333, 0.0, 0.3481], ["H", 0.1667, 0.1667, 0.3481], ["H", 0.3333, 0.5, 0.3481], ["H", 0.5, 0.8333, 0.3481], ["H", 0.5, 0.3333, 0.3481], ["H", 0.6667, 0.6667, 0.3481], ["H", 0.8333, 0.0, 0.3481], ["H", 0.6667, 0.1667, 0.3481], ["H", 0.8333, 0.5, 0.3481], ["H", 0.0, 0.8333, 0.3481], ["H", 0.0, 0.3333, 0.3481], ["Si", 0.9928, 0.5054, 0.0013], ["Si", 0.1594, 0.8411, 0.9992], ["Si", 0.9958, 0.0046, 0.0009], ["Si", 0.159, 0.3349, 0.9996], ["Si", 0.3256, 0.6684, 0.9988], ["Si", 0.3309, 0.174, 0.0], ["Si", 0.4985, 0.5058, 0.9997], ["Si", 0.6645, 0.8377, 0.0007], ["Si", 0.4934, 0.9998, 0.9991], ["Si", 0.6634, 0.3335, 0.9983], ["Si", 0.8274, 0.6716, 0.9979], ["Si", 0.8308, 0.17, 0.0022], ["C", 0.1626, 0.6725, 0.0133], ["C", 0.3297, 0.0039, 0.0135], ["C", 0.1624, 0.1709, 0.0144], ["C", 0.3289, 0.5032, 0.013], ["C", 0.4936, 0.8337, 0.013], ["C", 0.5001, 0.3394, 0.0136], ["C", 0.6636, 0.6701, 0.0139], ["C", 0.8302, 0.003, 0.0152], ["C", 0.6604, 0.1664, 0.0134], ["C", 0.8266, 0.5035, 0.0132], ["C", 0.9933, 0.8356, 0.0138], ["C", 0.9968, 0.3396, 0.0147], ["Si", 0.1664, 0.6681, 0.0558], ["Si", 0.3328, 0.0007, 0.0557], ["Si", 0.166, 0.1675, 0.0561], ["Si", 0.3327, 0.5006, 0.0556], ["Si", 0.4985, 0.8331, 0.0557], ["Si", 0.5005, 0.3347, 0.0557], ["Si", 0.6665, 0.6669, 0.0559], ["Si", 0.833, 0.0002, 0.0566], ["Si", 0.6649, 0.1665, 0.0558], ["Si", 0.8317, 0.5007, 0.0557], ["Si", 0.9987, 0.8334, 0.0558], ["Si", 1.0, 0.3346, 0.0564], ["C", 0.1667, 0.5, 0.07], ["C", 0.3333, 0.8333, 0.07], ["C", 0.1667, 1.0, 0.07], ["C", 0.3333, 0.3333, 0.07], ["C", 0.5, 0.6667, 0.07], ["C", 0.5, 0.1667, 0.07], ["C", 0.6667, 0.5, 0.07], ["C", 0.8333, 0.8333, 0.07], ["C", 0.6667, 1.0, 0.07], ["C", 0.8333, 0.3333, 0.07], ["C", 0.0, 0.6667, 0.07], ["C", 0.0, 0.1667, 0.07], ["Si", 0.1667, 0.5, 0.1121], ["Si", 0.3333, 0.8333, 0.1121], ["Si", 0.1667, 1.0, 0.1121], ["Si", 0.3333, 0.3333, 0.1121], ["Si", 0.5, 0.6667, 0.1121], ["Si", 0.5, 0.1667, 0.1121], ["Si", 0.6667, 0.5, 0.1121], ["Si", 0.8333, 0.8333, 0.1121], ["Si", 0.6667, 1.0, 0.1121], ["Si", 0.8333, 0.3333, 0.1121], ["Si", 0.0, 0.6667, 0.1121], ["Si", 0.0, 0.1667, 0.1121], ["C", 0.1667, 0.6667, 0.1262], ["C", 0.3333, 0.0, 0.1262], ["C", 0.1667, 0.1667, 0.1262], ["C", 0.3333, 0.5, 0.1262], ["C", 0.5, 0.8333, 0.1262], ["C", 0.5, 0.3333, 0.1262], ["C", 0.6667, 0.6667, 0.1262], ["C", 0.8333, 0.0, 0.1262], ["C", 0.6667, 0.1667, 0.1262], ["C", 0.8333, 0.5, 0.1262], ["C", 0.0, 0.8333, 0.1262], ["C", 0.0, 0.3333, 0.1262], ["Si", 0.1667, 0.6667, 0.1682], ["Si", 0.3333, 0.0, 0.1682], ["Si", 0.1667, 0.1667, 0.1682], ["Si", 0.3333, 0.5, 0.1682], ["Si", 0.5, 0.8333, 0.1682], ["Si", 0.5, 0.3333, 0.1682], ["Si", 0.6667, 0.6667, 0.1682], ["Si", 0.8333, 0.0, 0.1682], ["Si", 0.6667, 0.1667, 0.1682], ["Si", 0.8333, 0.5, 0.1682], ["Si", 0.0, 0.8333, 0.1682], ["Si", 0.0, 0.3333, 0.1682], ["C", 1.0, 0.5, 0.1821], ["C", 0.1667, 0.8333, 0.1821], ["C", 0.0, 0.0, 0.1821], ["C", 0.1667, 0.3333, 0.1821], ["C", 0.3333, 0.6667, 0.1821], ["C", 0.3333, 0.1667, 0.1821], ["C", 0.5, 0.5, 0.1821], ["C", 0.6667, 0.8333, 0.1821], ["C", 0.5, 1.0, 0.1821], ["C", 0.6667, 0.3333, 0.1821], ["C", 0.8333, 0.6667, 0.1821], ["C", 0.8333, 0.1667, 0.1821], ["Si", 1.0, 0.5, 0.2242], ["Si", 0.1667, 0.8333, 0.2242], ["Si", 0.0, 0.0, 0.2242], ["Si", 0.1667, 0.3333, 0.2242], ["Si", 0.3333, 0.6667, 0.2242], ["Si", 0.3333, 0.1667, 0.2242], ["Si", 0.5, 0.5, 0.2242], ["Si", 0.6667, 0.8333, 0.2242], ["Si", 0.5, 1.0, 0.2242], ["Si", 0.6667, 0.3333, 0.2242], ["Si", 0.8333, 0.6667, 0.2242], ["Si", 0.8333, 0.1667, 0.2242], ["C", 0.1667, 0.6667, 0.2383], ["C", 0.3333, 0.0, 0.2383], ["C", 0.1667, 0.1667, 0.2383], ["C", 0.3333, 0.5, 0.2383], ["C", 0.5, 0.8333, 0.2383], ["C", 0.5, 0.3333, 0.2383], ["C", 0.6667, 0.6667, 0.2383], ["C", 0.8333, 0.0, 0.2383], ["C", 0.6667, 0.1667, 0.2383], ["C", 0.8333, 0.5, 0.2383], ["C", 0.0, 0.8333, 0.2383], ["C", 0.0, 0.3333, 0.2383], ["H", 0.1667, 0.6667, 0.2621], ["H", 0.3333, 0.0, 0.2621], ["H", 0.1667, 0.1667, 0.2621], ["H", 0.3333, 0.5, 0.2621], ["H", 0.5, 0.8333, 0.2621], ["H", 0.5, 0.3333, 0.2621], ["H", 0.6667, 0.6667, 0.2621], ["H", 0.8333, 0.0, 0.2621], ["H", 0.6667, 0.1667, 0.2621], ["H", 0.8333, 0.5, 0.2621], ["H", 0.0, 0.8333, 0.2621], ["H", 0.0, 0.3333, 0.2621], ["O", 0.1367, 0.1524, 0.6949], ["N", 0.1617, 0.9069, 0.8579], ["O", 0.5067, 0.8354, 0.6888], ["O", 0.3395, 0.6833, 0.6453], ["O", 0.1565, 0.0134, 0.9149], ["N", 0.5328, 0.7651, 0.9127], ["Ti", 0.6741, 0.0033, 0.6757], ["Ga", 0.3271, 0.3394, 0.9456], ["O", 0.5014, 0.3204, 0.6994], ["Ga", 0.8347, 0.3281, 0.7081], ["O", 0.0972, 0.6886, 0.7547], ["N", 0.8238, 0.6784, 0.9586], ["Ga", 0.6465, 0.223, 0.9268], ["O", 0.318, 0.3106, 0.7455], ["N", 0.1531, 0.3343, 0.9609], ["N", 0.0096, 0.83, 0.6989], ["O", 0.5578, 0.4329, 0.8509], ["Ga", 0.6546, 0.6895, 0.9408], ["O", 0.3351, 0.2902, 0.7998], ["Ti", 0.186, 0.5193, 0.8344], ["Ti", 0.6115, 0.0599, 0.8365], ["O", 0.2386, 0.0103, 0.8037], ["O", 0.5077, 0.5274, 0.6475], ["Ga", 0.1332, 0.4846, 0.9438], ["Ti", 0.9146, 0.3117, 0.8872], ["Ga", 0.8491, 0.4342, 0.8281], ["O", 0.988, 0.0077, 0.964], ["Ti", 0.6902, 0.7134, 0.7672], ["O", 0.6708, 0.8317, 0.6471], ["O", 0.0412, 0.4814, 0.9094], ["Ga", 0.0162, 0.5051, 0.7659], ["O", 0.3241, 0.8994, 0.9118], ["O", 0.6422, 0.5991, 0.902], ["O", 0.1593, 0.4692, 0.7476], ["O", 0.7504, 0.9113, 0.7719], ["O", 0.3558, 0.173, 0.6468], ["O", 0.8432, 0.3421, 0.7497], ["O", 0.9571, 0.0213, 0.8232], ["O", 0.3493, 0.007, 0.692], ["Ti", 0.9996, 0.6455, 0.6749], ["Ti", 0.4571, 0.4657, 0.8228], ["Ga", 0.3342, 0.8391, 0.6718], ["O", 0.854, 0.9252, 0.9154], ["O", 0.4972, 0.1671, 0.7653], ["O", 0.8776, 0.5803, 0.8555], ["Ti", 0.9949, 0.8758, 0.9318], ["O", 0.3278, 0.4165, 0.9078], ["Ga", 0.0568, 0.7169, 0.8723], ["O", 0.0082, 0.3335, 0.6964], ["O", 0.7649, 0.4098, 0.9072], ["O", 0.4768, 0.9879, 0.9617], ["O", 0.5091, 0.0025, 0.6467], ["O", 0.4655, 0.1785, 0.9122], ["Ga", 0.1827, 0.5103, 0.707], ["Ga", 0.4692, 0.594, 0.8898], ["O", 0.6771, 0.964, 0.8571], ["O", 0.465, 0.0874, 0.8561], ["Ti", 0.0177, 0.1888, 0.6727], ["Ga", 0.871, 0.5487, 0.9374], ["O", 0.6815, 0.3334, 0.962], ["Ga", 0.8817, 0.8589, 0.672], ["O", 0.9991, 0.0107, 0.6458], ["O", 0.8655, 0.7386, 0.7656], ["O", 0.3557, 0.5215, 0.6968], ["O", 0.9957, 0.5201, 0.6457], ["O", 0.1941, 0.6865, 0.8494], ["O", 0.1748, 0.8251, 0.647], ["Ga", 0.4184, 0.8246, 0.9336], ["O", 0.6656, 0.8391, 0.9648], ["Ti", 0.327, 0.1465, 0.7728], ["O", 0.6727, 0.1607, 0.6949], ["Ti", 0.1834, 0.0135, 0.7036], ["O", 0.4966, 0.5139, 0.9624], ["N", 0.0744, 0.3627, 0.8574], ["O", 0.1456, 0.3166, 0.646], ["Ti", 0.504, 0.1997, 0.6733], ["N", 0.7587, 0.1362, 0.9123], ["O", 0.1787, 0.6721, 0.693], ["Ga", 0.7043, 0.4984, 0.8782], ["O", 0.3048, 0.6634, 0.9606], ["O", 0.0199, 0.4804, 0.807], ["O", 0.7377, 0.139, 0.8014], ["O", 0.8325, 0.1509, 0.6468], ["O", 0.1511, 0.8601, 0.9629], ["Ti", 0.92, 0.1143, 0.9372], ["O", 0.5929, 0.6107, 0.7347], ["Ga", 0.3145, 0.0242, 0.9423], ["Ti", 0.8685, 0.0644, 0.7941], ["O", 0.0263, 0.2182, 0.9054], ["O", 0.8556, 0.6926, 0.6486], ["O", 0.2839, 0.4936, 0.8017], ["O", 0.7838, 0.2797, 0.8552], ["O", 0.875, 0.5115, 0.6991], ["Ga", 0.1247, 0.0338, 0.8346], ["O", 0.2463, 0.1845, 0.8623], ["O", 0.8439, 0.1748, 0.9664], ["O", 0.5878, 0.6076, 0.8001], ["O", 0.9787, 0.7125, 0.91], ["N", 0.3362, 0.1856, 0.9629], ["Ga", 0.1871, 0.3034, 0.8791], ["O", 0.3812, 0.5454, 0.853], ["O", 0.9923, 0.5136, 0.9642], ["O", 0.8309, 0.994, 0.6906], ["O", 0.4592, 0.9166, 0.8161], ["O", 0.7179, 0.4034, 0.8002], ["Ga", 0.6883, 0.2566, 0.7765], ["Ti", 0.3299, 0.0695, 0.8823], ["Ga", 0.2892, 0.8896, 0.83], ["O", 0.6515, 0.3181, 0.6468], ["Ga", 0.4524, 0.4422, 0.7182], ["O", 0.1825, 0.0028, 0.7446], ["Ti", 0.213, 0.3562, 0.772], ["Ga", 0.0197, 0.7927, 0.742], ["O", 0.0332, 0.2027, 0.7755], ["Ga", 0.4763, 0.6606, 0.6677], ["Ga", 0.6908, 0.9409, 0.8972]]}, "structure_after_r2scan": {"lattice_angstrom": [[9.228, 5.328, 0.0], [-9.228, 5.328, 0.0], [0.0, 0.0, 44.913]], "sites_fractional": [["Si", 0.0006, 0.5005, 0.6096], ["Si", 0.1705, 0.8312, 0.6106], ["Si", 0.0028, 0.9998, 0.6092], ["Si", 0.1667, 0.3307, 0.6097], ["Si", 0.3334, 0.6665, 0.6087], ["Si", 0.3386, 0.1671, 0.6106], ["Si", 0.5031, 0.5027, 0.6115], ["Si", 0.6683, 0.832, 0.6095], ["Si", 0.5032, 0.9993, 0.6097], ["Si", 0.6666, 0.3313, 0.6107], ["Si", 0.8374, 0.6693, 0.6116], ["Si", 0.8347, 0.1634, 0.6104], ["C", 0.1674, 0.6655, 0.5954], ["C", 0.3357, 0.9989, 0.5965], ["C", 0.1702, 0.1659, 0.5964], ["C", 0.3339, 0.4987, 0.5967], ["C", 0.5021, 0.833, 0.5957], ["C", 0.5022, 0.3355, 0.5967], ["C", 0.6706, 0.667, 0.5967], ["C", 0.8351, 0.9986, 0.5958], ["C", 0.6695, 0.166, 0.5964], ["C", 0.8328, 0.5004, 0.5971], ["C", 0.0037, 0.8332, 0.5968], ["C", 1.0, 0.3324, 0.5967], ["Si", 0.1667, 0.6665, 0.5539], ["Si", 0.3335, 0.9996, 0.5544], ["Si", 0.1676, 0.1665, 0.5542], ["Si", 0.3333, 0.4994, 0.5544], ["Si", 0.5005, 0.8335, 0.5539], ["Si", 0.5004, 0.334, 0.5546], ["Si", 0.6677, 0.6665, 0.5545], ["Si", 0.8333, 0.9995, 0.554], ["Si", 0.6672, 0.1665, 0.5543], ["Si", 0.8326, 0.5002, 0.5546], ["Si", 0.0005, 0.833, 0.5544], ["Si", 0.9997, 0.3331, 0.5543], ["C", 0.1667, 0.5, 0.5402], ["C", 0.3333, 0.8333, 0.5402], ["C", 0.1667, 1.0, 0.5402], ["C", 0.3333, 0.3333, 0.5402], ["C", 0.5, 0.6667, 0.5402], ["C", 0.5, 0.1667, 0.5402], ["C", 0.6667, 0.5, 0.5402], ["C", 0.8333, 0.8333, 0.5402], ["C", 0.6667, 1.0, 0.5402], ["C", 0.8333, 0.3333, 0.5402], ["C", 0.0, 0.6667, 0.5402], ["C", 0.0, 0.1667, 0.5402], ["Si", 0.1667, 0.5, 0.498], ["Si", 0.3333, 0.8333, 0.498], ["Si", 0.1667, 1.0, 0.498], ["Si", 0.3333, 0.3333, 0.498], ["Si", 0.5, 0.6667, 0.498], ["Si", 0.5, 0.1667, 0.498], ["Si", 0.6667, 0.5, 0.498], ["Si", 0.8333, 0.8333, 0.498], ["Si", 0.6667, 1.0, 0.498], ["Si", 0.8333, 0.3333, 0.498], ["Si", 0.0, 0.6667, 0.498], ["Si", 0.0, 0.1667, 0.498], ["C", 0.1667, 0.6667, 0.484], ["C", 0.3333, 0.0, 0.484], ["C", 0.1667, 0.1667, 0.484], ["C", 0.3333, 0.5, 0.484], ["C", 0.5, 0.8333, 0.484], ["C", 0.5, 0.3333, 0.484], ["C", 0.6667, 0.6667, 0.484], ["C", 0.8333, 0.0, 0.484], ["C", 0.6667, 0.1667, 0.484], ["C", 0.8333, 0.5, 0.484], ["C", 0.0, 0.8333, 0.484], ["C", 0.0, 0.3333, 0.484], ["Si", 0.1667, 0.6667, 0.442], ["Si", 0.3333, 0.0, 0.442], ["Si", 0.1667, 0.1667, 0.442], ["Si", 0.3333, 0.5, 0.442], ["Si", 0.5, 0.8333, 0.442], ["Si", 0.5, 0.3333, 0.442], ["Si", 0.6667, 0.6667, 0.442], ["Si", 0.8333, 0.0, 0.442], ["Si", 0.6667, 0.1667, 0.442], ["Si", 0.8333, 0.5, 0.442], ["Si", 0.0, 0.8333, 0.442], ["Si", 0.0, 0.3333, 0.442], ["C", 1.0, 0.5, 0.4281], ["C", 0.1667, 0.8333, 0.4281], ["C", 0.0, 0.0, 0.4281], ["C", 0.1667, 0.3333, 0.4281], ["C", 0.3333, 0.6667, 0.4281], ["C", 0.3333, 0.1667, 0.4281], ["C", 0.5, 0.5, 0.4281], ["C", 0.6667, 0.8333, 0.4281], ["C", 0.5, 1.0, 0.4281], ["C", 0.6667, 0.3333, 0.4281], ["C", 0.8333, 0.6667, 0.4281], ["C", 0.8333, 0.1667, 0.4281], ["Si", 1.0, 0.5, 0.3859], ["Si", 0.1667, 0.8333, 0.3859], ["Si", 0.0, 0.0, 0.3859], ["Si", 0.1667, 0.3333, 0.3859], ["Si", 0.3333, 0.6667, 0.3859], ["Si", 0.3333, 0.1667, 0.3859], ["Si", 0.5, 0.5, 0.3859], ["Si", 0.6667, 0.8333, 0.3859], ["Si", 0.5, 1.0, 0.3859], ["Si", 0.6667, 0.3333, 0.3859], ["Si", 0.8333, 0.6667, 0.3859], ["Si", 0.8333, 0.1667, 0.3859], ["C", 0.1667, 0.6667, 0.3719], ["C", 0.3333, 0.0, 0.3719], ["C", 0.1667, 0.1667, 0.3719], ["C", 0.3333, 0.5, 0.3719], ["C", 0.5, 0.8333, 0.3719], ["C", 0.5, 0.3333, 0.3719], ["C", 0.6667, 0.6667, 0.3719], ["C", 0.8333, 0.0, 0.3719], ["C", 0.6667, 0.1667, 0.3719], ["C", 0.8333, 0.5, 0.3719], ["C", 0.0, 0.8333, 0.3719], ["C", 0.0, 0.3333, 0.3719], ["H", 0.1667, 0.6667, 0.3481], ["H", 0.3333, 0.0, 0.3481], ["H", 0.1667, 0.1667, 0.3481], ["H", 0.3333, 0.5, 0.3481], ["H", 0.5, 0.8333, 0.3481], ["H", 0.5, 0.3333, 0.3481], ["H", 0.6667, 0.6667, 0.3481], ["H", 0.8333, 0.0, 0.3481], ["H", 0.6667, 0.1667, 0.3481], ["H", 0.8333, 0.5, 0.3481], ["H", 0.0, 0.8333, 0.3481], ["H", 0.0, 0.3333, 0.3481], ["Si", 0.9956, 0.5004, 0.001], ["Si", 0.1616, 0.8355, 1.0], ["Si", 0.9981, 0.9996, 0.0011], ["Si", 0.1629, 0.3331, 0.9994], ["Si", 0.3279, 0.6642, 0.9995], ["Si", 0.3326, 0.1687, 0.9999], ["Si", 0.5, 0.5023, 0.9998], ["Si", 0.6644, 0.8336, 0.0004], ["Si", 0.4959, 0.9956, 0.9997], ["Si", 0.6657, 0.3294, 0.9985], ["Si", 0.8282, 0.6672, 0.9987], ["Si", 0.8336, 0.166, 0.0015], ["C", 0.1638, 0.6677, 0.0134], ["C", 0.3317, 0.9998, 0.0137], ["C", 0.1645, 0.1675, 0.0141], ["C", 0.3315, 0.5001, 0.0135], ["C", 0.4955, 0.8304, 0.0135], ["C", 0.5016, 0.3356, 0.0134], ["C", 0.6645, 0.6674, 0.014], ["C", 0.8314, 0.9989, 0.0148], ["C", 0.6633, 0.1631, 0.0133], ["C", 0.8293, 0.4998, 0.0132], ["C", 0.9955, 0.8317, 0.0141], ["C", 0.9985, 0.3355, 0.0144], ["Si", 0.1664, 0.667, 0.0559], ["Si", 0.3331, 0.0, 0.0558], ["Si", 0.1662, 0.167, 0.0559], ["Si", 0.3332, 0.5001, 0.0557], ["Si", 0.4988, 0.8324, 0.0559], ["Si", 0.5008, 0.3341, 0.0556], ["Si", 0.6664, 0.6665, 0.0559], ["Si", 0.833, 0.9995, 0.0564], ["Si", 0.6655, 0.1659, 0.0558], ["Si", 0.8322, 0.5, 0.0557], ["Si", 0.9989, 0.8327, 0.056], ["Si", 0.0002, 0.3338, 0.0562], ["C", 0.1667, 0.5, 0.07], ["C", 0.3333, 0.8333, 0.07], ["C", 0.1667, 1.0, 0.07], ["C", 0.3333, 0.3333, 0.07], ["C", 0.5, 0.6667, 0.07], ["C", 0.5, 0.1667, 0.07], ["C", 0.6667, 0.5, 0.07], ["C", 0.8333, 0.8333, 0.07], ["C", 0.6667, 1.0, 0.07], ["C", 0.8333, 0.3333, 0.07], ["C", 0.0, 0.6667, 0.07], ["C", 0.0, 0.1667, 0.07], ["Si", 0.1667, 0.5, 0.1121], ["Si", 0.3333, 0.8333, 0.1121], ["Si", 0.1667, 1.0, 0.1121], ["Si", 0.3333, 0.3333, 0.1121], ["Si", 0.5, 0.6667, 0.1121], ["Si", 0.5, 0.1667, 0.1121], ["Si", 0.6667, 0.5, 0.1121], ["Si", 0.8333, 0.8333, 0.1121], ["Si", 0.6667, 1.0, 0.1121], ["Si", 0.8333, 0.3333, 0.1121], ["Si", 0.0, 0.6667, 0.1121], ["Si", 0.0, 0.1667, 0.1121], ["C", 0.1667, 0.6667, 0.1262], ["C", 0.3333, 0.0, 0.1262], ["C", 0.1667, 0.1667, 0.1262], ["C", 0.3333, 0.5, 0.1262], ["C", 0.5, 0.8333, 0.1262], ["C", 0.5, 0.3333, 0.1262], ["C", 0.6667, 0.6667, 0.1262], ["C", 0.8333, 0.0, 0.1262], ["C", 0.6667, 0.1667, 0.1262], ["C", 0.8333, 0.5, 0.1262], ["C", 0.0, 0.8333, 0.1262], ["C", 0.0, 0.3333, 0.1262], ["Si", 0.1667, 0.6667, 0.1682], ["Si", 0.3333, 0.0, 0.1682], ["Si", 0.1667, 0.1667, 0.1682], ["Si", 0.3333, 0.5, 0.1682], ["Si", 0.5, 0.8333, 0.1682], ["Si", 0.5, 0.3333, 0.1682], ["Si", 0.6667, 0.6667, 0.1682], ["Si", 0.8333, 0.0, 0.1682], ["Si", 0.6667, 0.1667, 0.1682], ["Si", 0.8333, 0.5, 0.1682], ["Si", 0.0, 0.8333, 0.1682], ["Si", 0.0, 0.3333, 0.1682], ["C", 1.0, 0.5, 0.1821], ["C", 0.1667, 0.8333, 0.1821], ["C", 0.0, 0.0, 0.1821], ["C", 0.1667, 0.3333, 0.1821], ["C", 0.3333, 0.6667, 0.1821], ["C", 0.3333, 0.1667, 0.1821], ["C", 0.5, 0.5, 0.1821], ["C", 0.6667, 0.8333, 0.1821], ["C", 0.5, 1.0, 0.1821], ["C", 0.6667, 0.3333, 0.1821], ["C", 0.8333, 0.6667, 0.1821], ["C", 0.8333, 0.1667, 0.1821], ["Si", 1.0, 0.5, 0.2242], ["Si", 0.1667, 0.8333, 0.2242], ["Si", 0.0, 0.0, 0.2242], ["Si", 0.1667, 0.3333, 0.2242], ["Si", 0.3333, 0.6667, 0.2242], ["Si", 0.3333, 0.1667, 0.2242], ["Si", 0.5, 0.5, 0.2242], ["Si", 0.6667, 0.8333, 0.2242], ["Si", 0.5, 1.0, 0.2242], ["Si", 0.6667, 0.3333, 0.2242], ["Si", 0.8333, 0.6667, 0.2242], ["Si", 0.8333, 0.1667, 0.2242], ["C", 0.1667, 0.6667, 0.2383], ["C", 0.3333, 0.0, 0.2383], ["C", 0.1667, 0.1667, 0.2383], ["C", 0.3333, 0.5, 0.2383], ["C", 0.5, 0.8333, 0.2383], ["C", 0.5, 0.3333, 0.2383], ["C", 0.6667, 0.6667, 0.2383], ["C", 0.8333, 0.0, 0.2383], ["C", 0.6667, 0.1667, 0.2383], ["C", 0.8333, 0.5, 0.2383], ["C", 0.0, 0.8333, 0.2383], ["C", 0.0, 0.3333, 0.2383], ["H", 0.1667, 0.6667, 0.2621], ["H", 0.3333, 0.0, 0.2621], ["H", 0.1667, 0.1667, 0.2621], ["H", 0.3333, 0.5, 0.2621], ["H", 0.5, 0.8333, 0.2621], ["H", 0.5, 0.3333, 0.2621], ["H", 0.6667, 0.6667, 0.2621], ["H", 0.8333, 0.0, 0.2621], ["H", 0.6667, 0.1667, 0.2621], ["H", 0.8333, 0.5, 0.2621], ["H", 0.0, 0.8333, 0.2621], ["H", 0.0, 0.3333, 0.2621], ["O", 0.137, 0.1394, 0.696], ["N", 0.1765, 0.8498, 0.8618], ["O", 0.5064, 0.8279, 0.6889], ["O", 0.3389, 0.6766, 0.6454], ["O", 0.1657, 0.9852, 0.915], ["N", 0.5395, 0.7389, 0.9119], ["Ti", 0.6762, 0.9918, 0.6755], ["Ga", 0.3312, 0.3304, 0.9461], ["O", 0.503, 0.3066, 0.6994], ["Ga", 0.836, 0.3153, 0.7079], ["O", 0.1053, 0.6602, 0.7548], ["N", 0.8213, 0.6673, 0.9596], ["Ga", 0.6611, 0.2021, 0.9268], ["O", 0.3273, 0.2973, 0.7454], ["N", 0.1639, 0.3363, 0.9608], ["N", 0.0198, 0.8214, 0.7], ["O", 0.5767, 0.3953, 0.8516], ["Ga", 0.6608, 0.6816, 0.9401], ["O", 0.3716, 0.2357, 0.8019], ["Ti", 0.2026, 0.4678, 0.8341], ["Ti", 0.6068, 0.9978, 0.8344], ["O", 0.2415, 0.9416, 0.8065], ["O", 0.5079, 0.5216, 0.6474], ["Ga", 0.1388, 0.4815, 0.9431], ["Ti", 0.9403, 0.287, 0.8862], ["Ga", 0.8704, 0.412, 0.829], ["O", 0.9901, 0.9929, 0.9641], ["Ti", 0.6987, 0.6767, 0.7677], ["O", 0.6639, 0.828, 0.6465], ["O", 0.0688, 0.4788, 0.905], ["Ga", 0.0156, 0.4769, 0.7668], ["O", 0.3336, 0.8696, 0.9129], ["O", 0.6548, 0.5782, 0.9013], ["O", 0.1575, 0.4416, 0.7471], ["O", 0.7585, 0.8709, 0.776], ["O", 0.3571, 0.1673, 0.6467], ["O", 0.8473, 0.3154, 0.7496], ["O", 0.9758, 0.9764, 0.8248], ["O", 0.3485, 0.9974, 0.6923], ["Ti", 0.0017, 0.6345, 0.6746], ["Ti", 0.4739, 0.4175, 0.8225], ["Ga", 0.3346, 0.8314, 0.6714], ["O", 0.856, 0.899, 0.9163], ["O", 0.5093, 0.1084, 0.7691], ["O", 0.8974, 0.5536, 0.8572], ["Ti", 0.005, 0.8525, 0.9328], ["O", 0.3424, 0.3839, 0.9063], ["Ga", 0.0736, 0.6591, 0.8794], ["O", 0.0109, 0.3234, 0.696], ["O", 0.7749, 0.3887, 0.9087], ["O", 0.4823, 0.9795, 0.9622], ["O", 0.5076, 0.9978, 0.6469], ["O", 0.4761, 0.1459, 0.913], ["Ga", 0.1844, 0.5001, 0.7069], ["Ga", 0.4793, 0.5639, 0.8887], ["O", 0.6937, 0.9219, 0.8553], ["O", 0.4874, 0.0419, 0.8575], ["Ti", 0.0212, 0.179, 0.6722], ["Ga", 0.849, 0.5214, 0.941], ["O", 0.6893, 0.3281, 0.9619], ["Ga", 0.8951, 0.8533, 0.6734], ["O", 0.0014, 0.0042, 0.6461], ["O", 0.8722, 0.6985, 0.7648], ["O", 0.3595, 0.5148, 0.6973], ["O", 0.9961, 0.5116, 0.6457], ["O", 0.2031, 0.628, 0.8507], ["O", 0.1742, 0.8168, 0.6471], ["Ga", 0.4406, 0.8106, 0.9358], ["O", 0.6586, 0.8309, 0.9642], ["Ti", 0.3388, 0.0869, 0.7782], ["O", 0.675, 0.1501, 0.6944], ["Ti", 0.1906, 0.0074, 0.7065], ["O", 0.4998, 0.5071, 0.9624], ["N", 0.0931, 0.3117, 0.8574], ["O", 0.1487, 0.3093, 0.6461], ["Ti", 0.5054, 0.1899, 0.6721], ["N", 0.7677, 0.1094, 0.9114], ["O", 0.1804, 0.6622, 0.6931], ["Ga", 0.7222, 0.4781, 0.8788], ["O", 0.3109, 0.6581, 0.9615], ["O", 0.0368, 0.4459, 0.807], ["O", 0.7459, 0.0979, 0.8029], ["O", 0.836, 0.1443, 0.6471], ["O", 0.1561, 0.8506, 0.9635], ["Ti", 0.917, 0.0888, 0.9375], ["O", 0.6015, 0.5949, 0.7338], ["Ga", 0.3253, 0.0135, 0.9432], ["Ti", 0.8812, 0.0227, 0.7974], ["O", 0.0409, 0.1916, 0.9076], ["O", 0.8584, 0.6878, 0.6492], ["O", 0.2886, 0.4254, 0.8014], ["O", 0.8185, 0.2624, 0.8564], ["O", 0.8804, 0.5014, 0.6999], ["Ga", 0.1318, 0.9708, 0.8382], ["O", 0.2578, 0.131, 0.8633], ["O", 0.8481, 0.1661, 0.9655], ["O", 0.5992, 0.5604, 0.7995], ["O", 0.9793, 0.6843, 0.9132], ["N", 0.339, 0.1748, 0.9625], ["Ga", 0.2, 0.2499, 0.8806], ["O", 0.3997, 0.5099, 0.8511], ["O", 0.995, 0.504, 0.9635], ["O", 0.8332, 0.9806, 0.6903], ["O", 0.455, 0.8471, 0.8173], ["O", 0.739, 0.373, 0.8007], ["Ga", 0.7014, 0.2192, 0.7782], ["Ti", 0.3474, 0.0187, 0.8836], ["Ga", 0.2828, 0.8156, 0.8317], ["O", 0.6539, 0.3141, 0.6468], ["Ga", 0.455, 0.43, 0.7176], ["O", 0.1896, 0.9771, 0.7473], ["Ti", 0.2027, 0.3194, 0.768], ["Ga", 0.0303, 0.7667, 0.7417], ["O", 0.0303, 0.1541, 0.7748], ["Ga", 0.4768, 0.6542, 0.6674], ["Ga", 0.7007, 0.9141, 0.8958]]}, "definitions": "The barrier for holes is the channel's valence edge less the insulator's, and that for electrons is the insulator's conduction edge less the channel's. By our own rule, the glass's valence edge passes over one filled level for every 20 anions, which in oxides usually puts it 0.2 to 0.7 eV under the highest, and with nitrogen can put it further. Its conduction edge passes over up to as many empty levels that are spread over fewer than ten atoms.", "run_times": ["r²SCAN and HSE06 on the channel's crystal (8 atoms): 8 s on 16 vCPUs (Intel Xeon).", "melt, quench and vibrations of the glass with PET-MAD, 6 runs (118 atoms): 2,036 to 2,342 s each on 4 vCPUs (AMD EPYC).", "r²SCAN relaxation of the glass in the DFT code, 6 runs (118 atoms): 258 to 936 s each on 16 vCPUs (Intel Xeon).", "levels of the glass in the DFT code, once with HSE06 and twice with dielectric-dependent PBE0, 6 runs (118 atoms): 484 to 1,253 s each on 16 vCPUs (AMD EPYC, Intel Xeon).", "melt and quench of the insulator on the channel with PET-MAD, 10 runs (284 atoms): 978 to 1,568 s each on 16 vCPUs (AMD EPYC).", "r²SCAN relaxation of the stack in the DFT code, 10 runs (380 atoms): 224 to 611 s each on 16 vCPUs (Intel Xeon)."]}